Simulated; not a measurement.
{"formula": "MgRh6Si4", "space_group": "P-6m2", "property": "optical response and colour of a metal", "method": {"name": "r²SCAN", "program": "our DFT code", "known_error": "In our tests on 21 metals, its reflectance near 633 nm missed the measured one by 4 percentage points in the median, but by 19 to 28 in copper, TiN and AuAl₂, and in an earlier test by 38 in VN."}, "notes": ["The spectrum is that of independent particles, without local fields or spin–orbit coupling. The free electrons' damping isn't calculated, but taken as 0.1 eV. The transitions between bands are smeared by 0.1 eV, and their lifetimes, which would smooth peaks and dips, are left out.", "A reflectance is a flat surface's at normal incidence, and the colour is that of its mirror reflection in daylight. They and ε are means over polarisations. The film is free-standing and has that mean ε, and the sunlight is AM1.5G. The sphere is far smaller than the wavelength, and a value for a range is a mean over photon energy.", "The lowest plasmon is taken as the first energy at which ε₁ rises through zero with an ε₂ under 2, or under 5 if that zero is sharp. The strongest peak of energy loss can lie far higher. Over 8 eV ε₁ often grazes zero, so the plasmon can be many eV wide, and another zero could have counted. Its energy hasn't been tested against measurement."], "structure": {"cell": {"a": 6.992, "c": 3.643}, "sites": [["Mg", "1a", 0, 0, 0], ["Rh", "3j", 0.5337, 0.4663, 0], ["Rh", "3k", 0.1928, 0.8072, 0.5], ["Si", "1c", "1/3", "2/3", 0], ["Si", "3k", 0.8009, 0.1991, 0.5]], "relaxed_in": "r²SCAN", "starting_structure": "a calculated one, made by putting other elements into a structure from the Materials Project or the Crystallography Open Database and relaxing it with the learned potential PET-OMat"}, "values": {"unscreened_plasma_energy_of_free_electrons_eV": 3.49, "least_unscreened_plasma_energy_over_polarisations_eV": 3.33, "polarisation_of_plasmon_and_onset": "along c", "lowest_plasmon_eV": 19.08, "interband_onset_eV": null, "reflectance_percent": {"450 nm": 49, "550 nm": 48, "633 nm": 52, "650 nm": 52}, "permittivity_at_633_nm": {"ε1": 3.3, "ε2": 19}, "interband_ε2": {"0.5 eV": 35, "0.75 eV": 28, "1 eV": 25, "1.25 eV": 25, "1.5 eV": 24, "2 eV": 19, "3 eV": 12, "5 eV": 10}, "colour_CIELAB": {"L*": 75, "a*": 2, "b*": 1, "C*": 2}, "sunlight_absorbed_by_an_opaque_piece_percent": 48, "daylight_through_a_10_nm_film_percent": 26, "width_of_hyperbolic_range_eV": 0.0, "absorption_of_a_small_sphere_in_water_um2_per_um3": {"400 to 700 nm": 15, "700 to 1350 nm": 4.9}, "mean_interband_ε2_from_800_to_2500_nm": 27}, "ground_state": {"method": "r²SCAN", "program": "our DFT code", "energy_above_hull_meV_per_atom": 0, "magnetic_order": "none"}, "repeats": [{"of": "a metal's optical spectrum", "report": ["Where the record gives no value, any figure that this repeat has for it isn't a value either.", "Optical spectrum by independent particles, in VASP with r²SCAN, on the structure that r²SCAN relaxed in our DFT code, without local fields or spin–orbit coupling. It takes from our DFT code what the highest bands add to ε₁. The free electrons' damping isn't calculated, but taken as 0.1 eV. VASP smears the transitions by 0.22 eV, against 0.1 in our DFT code, so more of the lowest ones' absorption can show at 0.5 eV.", "The free electrons' plasma energy is 3.53 eV (3.4 across c and 3.7 along c). The mean ε₁ first rises through zero at 0.73 eV, but with an ε₂ of 33 that is too damped to count as a plasmon. The lowest zero that is sharp, or has little loss, is the plasmon at 20.49 eV.", "The transitions between bands give a mean ε₂ of 37 at 0.5 eV, 27 at 1 eV, 18 at 2 eV, 13 at 3 eV and 9.8 at 5 eV. It is already over 1 at 0.3 eV, the lowest energy that is looked at, so no onset is given. A clear window, in which it stays under 1 just above the plasmon, is looked for only where the plasmon lies under 5 eV.", "At 633 nm (1.96 eV) the mean ε is 3.6 + 19i, which carries no surface plasmon at this wavelength, so that the quality −ε₁/ε₂ counts as 0, and a flat surface reflects 51%, as a mean over polarisations. By axis it reflects 53% across c and 46% along c, a contrast of 8 points by the unrounded values.", "It reflects 48% at 450 nm, 49% at 550 nm and 51% at 650 nm. In daylight that is a lightness L* of 75, with a* = 1 (red is positive and green negative) and b* = 2 (yellow is positive and blue negative), for a chroma of 2.", "An opaque piece absorbs 48% of sunlight (AM1.5G), and a free film 10 nm thick, with its ε averaged over directions, would pass 26% of daylight.", "A sphere of it in water, far smaller than the wavelength, has a cross-section for absorption, in μm² for each μm³, of 15 from 400 to 700 nm and 5.0 from 700 to 1350 nm, as means over photon energy. It has no strong, clear peak between 0.5 and 5 eV, but rises to 48 by 5 eV. The sphere's plasmon needs ε₁ near −3.5 and a small ε₂.", "From 800 to 2500 nm the transitions between bands give a mean ε₂ of 28. Within that range their ε₂ is 37 at 0.5 eV, 29 at 0.75 eV, 27 at 1 eV, 25 at 1.25 eV and 24 at 1.5 eV.", "From 5.24 eV to 7.03 eV, ε₁ is negative for one polarisation and positive for another, and that is the widest of several such stretches. But to count as hyperbolic it has to be larger in size than ε₂ in both, and no such range is 0.05 eV wide. Within that stretch it comes nearest at 5.82 eV, where ε is 0.78 + 7.1i across c and −2.0 + 8.6i along c.", "These values are from the mean of the spectra on several k-meshes, whose plasma energies are 3.5, 3.5 and 3.5 eV."]}], "notes_on_the_results": {"notes": ["The free electrons' plasma energy is 3.49 eV (3.3 across c and 3.8 along c). The plasmon is given for light polarised along c, where the crystal conducts best. That polarisation's ε₁ first rises through zero at 0.83 eV, but with an ε₂ of 11 that is too damped to count as a plasmon. The lowest zero that is sharp, or has little loss, is the plasmon at 19.08 eV.", "For light polarised along c, the ε₂ of the transitions between bands is already over 1 at 0.3 eV, the lowest energy that is looked at, so no onset is given. A clear window, in which it stays under 1 just above the plasmon, is looked for only where the plasmon lies under 5 eV.", "At 633 nm, by axis, ε is −0.47 + 20i across c and 11 + 18i along c. Depending on the polarisation, it reflects 54% across c and 46% along c, a contrast of 8 points.", "The absorption of a small sphere of it in water has no strong, clear peak between 0.5 and 5 eV, but rises to 48 μm² per μm³ by 5 eV. The sphere's plasmon needs ε₁ near −3.5 and a small ε₂.", "From 5.31 eV to 6.99 eV, ε₁ is negative for one polarisation and positive for another, and that is the widest of several such stretches. But to count as hyperbolic it has to be larger in size than ε₂ in both, and no such range is 0.05 eV wide. Within that stretch it comes nearest at 5.76 eV, where ε is 0.94 + 7.0i across c and −2.3 + 8.9i along c."]}, "run_times": {"this_property": ["Our DFT code, r²SCAN single point with independent-particle optics (11 atoms, 588 k-points, 144 bands, k·p interpolation between the k-points): 82 s on 4 vCPUs (AMD EPYC)."]}}